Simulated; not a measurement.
{"formula": "LaCuZn2", "space_group": "F-43m", "property": "Bader charges", "method": {"name": "r²SCAN, with Bader's analysis of the density", "program": "our DFT code", "known_error": "In our tests on over 100 crystals, our DFT code's and VASP's mean charges of an element differed by 0.01 e in the median, and by about 0.3 e at most, in perchlorates, where our DFT code's match a calculation with all the electrons."}, "notes": ["Sites are numbered by element in the order of the structure's list, and are given only where an element's atoms differ by 0.05 e or more.", "A Bader charge is not an oxidation state: in a salt it's usually smaller, and in an alloy it also counts how the atoms share the space.", "Our own script averages the atoms' charges, and gives any maximum of the density on a bond between two like atoms of a non-metal or metalloid to those atoms.", "Electrons between the atoms, as in an electride, count as an atom's unless the density has a maximum there."], "values": {"mean_charges_e": {"La": 1.25, "Cu": -0.59, "Zn": -0.33}, "charges_of_unlike_sites_e": {"Zn1": -0.23, "Zn2": -0.42}, "mean_basin_volumes_Å3": {"La": 21.2, "Cu": 18.5, "Zn": 18.7}}, "structure": {"cell": {"a": 6.756}, "sites": [["La", "4a", 0, 0, 0], ["Cu", "4c", 0.25, 0.25, 0.25], ["Zn", "4b", 0.5, 0.5, 0.5], ["Zn", "4d", 0.75, 0.75, 0.75]], "relaxed_in": "r²SCAN", "starting_structure": "a guess, made by putting other elements into a known structure and scaling its cell"}, "ground_state": {"method": "r²SCAN", "program": "our DFT code", "energy_above_hull_meV_per_atom": 150, "magnetic_order": "none"}, "notes_on_the_results": {"notes": ["The remaining notes are on the crystal's structure and ground state.", "Another structure of this formula, one from Alexandria in space group Cmcm, lies 130 meV per atom below the crystal."]}, "run_times": {"this_property": ["Our DFT code, r²SCAN single point with Bader charges (4 atoms, 14×14×14 k-mesh): 15 s on 4 vCPUs (AMD EPYC)."]}}